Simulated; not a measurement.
{"formula": "ZnV4(PO4)6", "space_group": "P-1", "property": "magnetic ground state among collinear orders", "method": {"name": "r²SCAN+U (U = 1 eV on V)", "program": "dft", "known_error": "On oxides and halides with a U in our tests, it told rightly whether a magnet has a net moment or is an antiferromagnet in 158 of 184, missed measured ordered moments by 0.3 μB on average, and gave an order to 10 of 11 that really have none. Its competing phases and elements may have used any of our builds. Put on one zero, their energies agreed within 0.13 meV per atom in nine of ten, but about one magnetic run in fifty ended in another state."}, "notes": ["The moments are spins alone, and a site's is that within a sphere whose radius is about 0.4 of its atom's shortest bond.", "A label such as V1 counts that element's sites, in the structure's order.", "A U can give moments to a compound with one d electron that really has none, as it does the metal SrVO₃, and VO₂, whose ions really pair."], "caution": "Some of these results are doubtful; see the notes after them.", "values": {"magnetic_order": "antiferromagnetic", "kind_of_order_is_decided_in_this_method": true, "net_moment_μB_per_formula_unit": 0.0, "site_moments_μB": {"V1": [0.83, -0.83], "V2": [0.79, -0.79], "O7": [0.04, -0.04], "O10": [0.04, -0.04], "O12": [0.04, -0.04]}, "list_of_orders": [{"order": "the ground state's order (spins opposed in all of the V2–V2 pairs at 3.10 Å, none of the V1–V1 pairs at 3.31 Å, none of the V1–V2 pairs at 4.35 Å and all of the V1–V1 pairs at 4.94 Å)", "energy_meV_per_magnetic_atom": -4.3}, {"order": "spins opposed in all of the V2–V2 pairs at 3.10 Å, none of the V1–V1 pairs at 3.31 Å, none of the V1–V2 pairs at 4.35 Å and none of the V1–V1 pairs at 4.94 Å", "energy_meV_per_magnetic_atom": -3.6}, {"order": "spins opposed in all of the V2–V2 pairs at 3.10 Å, none of the V1–V1 pairs at 3.31 Å, all of the V1–V2 pairs at 4.35 Å and all of the V1–V1 pairs at 4.94 Å", "energy_meV_per_magnetic_atom": -3.3}, {"order": "parallel spins", "energy_meV_per_magnetic_atom": 0}]}, "structure": {"cell": {"a": 6.153, "b": 8.151, "c": 9.34, "alpha": 109.66, "beta": 105.72, "gamma": 101.8}, "sites": [["Zn", "1a", 0, 0, 0], ["V", "2i", 0.058, 0.7163, 0.5216], ["V", "2i", 0.3725, 0.4779, 0.1162], ["P", "2i", 0.1133, 0.6103, 0.8385], ["P", "2i", 0.2082, 0.1615, 0.7559], ["P", "2i", 0.3797, 0.2443, 0.3463], ["O", "2i", 0.0059, 0.1923, 0.6418], ["O", "2i", 0.0789, 0.5453, 0.6525], ["O", "2i", 0.0983, 0.5108, 0.1468], ["O", "2i", 0.1482, 0.8101, 0.9102], ["O", "2i", 0.1956, 0.9627, 0.6966], ["O", "2i", 0.2125, 0.2322, 0.9344], ["O", "2i", 0.2326, 0.2976, 0.4569], ["O", "2i", 0.2522, 0.0544, 0.2146], ["O", "2i", 0.3285, 0.5572, 0.9224], ["O", "2i", 0.3678, 0.7272, 0.5369], ["O", "2i", 0.4191, 0.3852, 0.2728], ["O", "2i", 0.4476, 0.2816, 0.762]], "relaxed_in": "r²SCAN+U (U = 1 eV on V)", "starting_structure": "a calculated one from the Materials Project"}, "ground_state": {"method": "r²SCAN+U", "program": "dft", "energy_above_hull_meV_per_atom": 34}, "notes_on_the_results": {"notes": ["By their coarse meshes of k-points, the list's energies can be several meV off.", "Spins are opposed in all of the V2–V2 pairs at 3.07 Å and in none of the V1–V1 pairs at 3.31 Å.", "This is the lowest state found from 35 collinear starts. The list's distances and energies, per V, are from rougher runs with fewer k-points, on the structure relaxed from parallel spins. With the two compared states relaxed and with the full k-points, this state lies 5.0 meV per V below parallel spins. The list leaves out further states, from −2.5 up.", "The electrons with a U may settle in several states, and this is the lowest that a search found in this cell."]}}